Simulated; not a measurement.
{"material": "amorphous Ti₀.₈Ta₀.₂O₂.₁ on GaN", "family": "amorphous insulators on GaN and silicon carbide", "design": {"channel": "GaN", "host": "Ti", "guest": "Ta", "share": 0.2, "nitrogen": 0}, "what": "one periodic stack of amorphous Ti₀.₈Ta₀.₂O₂.₁ and GaN(0001), with two interfaces", "formula": "Ga120Ta6Ti24H18N120O72", "method": "Quenched from the melt with the learned potential PET-MAD, and partly relaxed in r²SCAN with the channel's inner planes held. The barriers use this stack's line-up, HSE06 edges for the channel, and dielectric-dependent PBE0 edges for the vibrating glass. The channel is two mirrored halves, whose backs are capped with hydrogen and face each other across a gap.", "check_against_measurements": {"summary": "Barriers for holes were compared with 18 photoemission values from three groups, mostly of simple oxides on GaN. A change of insulator within one group's values was 0.63 eV off, against 1.03 eV for predicting no change, but among the metal oxides alone it was hardly better than predicting no change. Barriers for electrons failed the same check (1.6 eV off, no better than no change), and oxynitrides, the interface's own dipole and the other properties are unchecked.", "properties": {"barrier for holes": {"bar": "missed, with an error in a change of 0.63 eV, where 0.5 was allowed and predicting no change gives 1.03", "least_change_taken_as_resolved": "0.65 eV"}}, "failed": {"barrier for electrons": "an error in a change of 1.63 eV, against a bar of 0.50 and 1.60 for predicting no change"}}, "known_limit": "Against 12 measured cases on GaN and SiC, ten of this method's conduction edges were within about 0.8 eV, as often high as low. MgO's was about 3 eV too low, and that of an oxide of Al and Ti 1.5 eV too high. So a change in the barrier for electrons between insulators was no better than predicting none.", "caveats": ["By our own rule, a cell is partly crystallised if its cations' strongest Bragg peak is over half a perfect crystal's. Glassy ones have 0.15 to 0.4 of it, and some lie between.", "The hybrid's gaps of these glasses can miss those of real films by about 2 eV either way. Silica's is 9.9 eV against a measured 8.9 (Afanas'ev and Stesmans, 2000), and MgO's barriers on GaN are 2.3 eV for holes and 0.1 for electrons, against a measured 1.2 and 2.8 (Supardan and colleagues, 2019)."], "against_photoemission": "This very pair wasn't compared. In the check's TiO₂ on GaN, the insulator's conduction edge over the channel's valence edge is 0.53 eV above one group's measured value, and the barrier for holes is 0.34 eV above one group's measured value. This design may miss by another amount.", "quench_ps": 13.8, "partly_crystallised": false, "strongest_bragg_peak_of_the_cations": 0.297, "barriers_ev": {"electrons": 0.779, "holes": 0.929}, "r2scan_gap_at_one_k_point_ev": 2.296, "largest_force_left_ev_angstrom": 0.084, "structure_from_learned_potential": {"lattice_angstrom": [[9.567, 5.524, 0.0], [-9.567, 5.524, 0.0], [0.0, 0.0, 44.066]], "sites_fractional": [["Ga", 0.9985, 0.5049, 0.6328], ["Ga", 0.1655, 0.8323, 0.635], ["Ga", 0.9976, 0.9958, 0.6377], ["Ga", 0.1634, 0.3305, 0.6361], ["Ga", 0.3249, 0.6633, 0.6376], ["Ga", 0.3254, 0.1594, 0.6386], ["Ga", 0.496, 0.4958, 0.6363], ["Ga", 0.6593, 0.8301, 0.636], ["Ga", 0.4972, 0.9999, 0.6347], ["Ga", 0.6656, 0.3333, 0.6366], ["Ga", 0.828, 0.6655, 0.6363], ["Ga", 0.8342, 0.1696, 0.6363], ["N", 0.1656, 0.6681, 0.6199], ["N", 0.3306, 0.0003, 0.621], ["N", 0.1627, 0.1625, 0.622], ["N", 0.3304, 0.4983, 0.6229], ["N", 0.4932, 0.83, 0.6224], ["N", 0.494, 0.3265, 0.6237], ["N", 0.6614, 0.6646, 0.6214], ["N", 0.8302, 0.9987, 0.6238], ["N", 0.6665, 0.1665, 0.6219], ["N", 0.8276, 0.501, 0.6208], ["N", 0.9964, 0.8306, 0.6222], ["N", 0.0004, 0.3356, 0.6214], ["Ga", 0.1672, 0.6673, 0.5768], ["Ga", 0.3328, 0.0005, 0.5774], ["Ga", 0.1665, 0.1656, 0.5781], ["Ga", 0.333, 0.4999, 0.5782], ["Ga", 0.4986, 0.8323, 0.5779], ["Ga", 0.4988, 0.3317, 0.5785], ["Ga", 0.6663, 0.6663, 0.5776], ["Ga", 0.8332, 0.9999, 0.5784], ["Ga", 0.6669, 0.1671, 0.5777], ["Ga", 0.8322, 0.5005, 0.5772], ["Ga", 0.9996, 0.8331, 0.5779], ["Ga", 0.0005, 0.3333, 0.5774], ["N", 0.0, 0.5, 0.5633], ["N", 0.1667, 0.8333, 0.5633], ["N", 0.0, 0.0, 0.5633], ["N", 0.1667, 0.3333, 0.5633], ["N", 0.3333, 0.6667, 0.5633], ["N", 0.3333, 0.1667, 0.5633], ["N", 0.5, 0.5, 0.5633], ["N", 0.6667, 0.8333, 0.5633], ["N", 0.5, 0.0, 0.5633], ["N", 0.6667, 0.3333, 0.5633], ["N", 0.8333, 0.6667, 0.5633], ["N", 0.8333, 0.1667, 0.5633], ["Ga", 0.0, 0.5, 0.5188], ["Ga", 0.1667, 0.8333, 0.5188], ["Ga", 0.0, 0.0, 0.5188], ["Ga", 0.1667, 0.3333, 0.5188], ["Ga", 0.3333, 0.6667, 0.5188], ["Ga", 0.3333, 0.1667, 0.5188], ["Ga", 0.5, 0.5, 0.5188], ["Ga", 0.6667, 0.8333, 0.5188], ["Ga", 0.5, 0.0, 0.5188], ["Ga", 0.6667, 0.3333, 0.5188], ["Ga", 0.8333, 0.6667, 0.5188], ["Ga", 0.8333, 0.1667, 0.5188], ["N", 0.1667, 0.6667, 0.5043], ["N", 0.3333, 1.0, 0.5043], ["N", 0.1667, 0.1667, 0.5043], ["N", 0.3333, 0.5, 0.5043], ["N", 0.5, 0.8333, 0.5043], ["N", 0.5, 0.3333, 0.5043], ["N", 0.6667, 0.6667, 0.5043], ["N", 0.8333, 1.0, 0.5043], ["N", 0.6667, 0.1667, 0.5043], ["N", 0.8333, 0.5, 0.5043], ["N", 0.0, 0.8333, 0.5043], ["N", 1.0, 0.3333, 0.5043], ["Ga", 0.1667, 0.6667, 0.4599], ["Ga", 0.3333, 1.0, 0.4599], ["Ga", 0.1667, 0.1667, 0.4599], ["Ga", 0.3333, 0.5, 0.4599], ["Ga", 0.5, 0.8333, 0.4599], ["Ga", 0.5, 0.3333, 0.4599], ["Ga", 0.6667, 0.6667, 0.4599], ["Ga", 0.8333, 1.0, 0.4599], ["Ga", 0.6667, 0.1667, 0.4599], ["Ga", 0.8333, 0.5, 0.4599], ["Ga", 0.0, 0.8333, 0.4599], ["Ga", 1.0, 0.3333, 0.4599], ["N", 0.0, 0.5, 0.4454], ["N", 0.1667, 0.8333, 0.4454], ["N", 0.0, 0.0, 0.4454], ["N", 0.1667, 0.3333, 0.4454], ["N", 0.3333, 0.6667, 0.4454], ["N", 0.3333, 0.1667, 0.4454], ["N", 0.5, 0.5, 0.4454], ["N", 0.6667, 0.8333, 0.4454], ["N", 0.5, 0.0, 0.4454], ["N", 0.6667, 0.3333, 0.4454], ["N", 0.8333, 0.6667, 0.4454], ["N", 0.8333, 0.1667, 0.4454], ["Ga", 0.0, 0.5, 0.401], ["Ga", 0.1667, 0.8333, 0.401], ["Ga", 0.0, 0.0, 0.401], ["Ga", 0.1667, 0.3333, 0.401], ["Ga", 0.3333, 0.6667, 0.401], ["Ga", 0.3333, 0.1667, 0.401], ["Ga", 0.5, 0.5, 0.401], ["Ga", 0.6667, 0.8333, 0.401], ["Ga", 0.5, 0.0, 0.401], ["Ga", 0.6667, 0.3333, 0.401], ["Ga", 0.8333, 0.6667, 0.401], ["Ga", 0.8333, 0.1667, 0.401], ["N", 0.1667, 0.6667, 0.3864], ["N", 0.3333, 1.0, 0.3864], ["N", 0.1667, 0.1667, 0.3864], ["N", 0.3333, 0.5, 0.3864], ["N", 0.5, 0.8333, 0.3864], ["N", 0.5, 0.3333, 0.3864], ["N", 0.6667, 0.6667, 0.3864], ["N", 0.8333, 1.0, 0.3864], ["N", 0.6667, 0.1667, 0.3864], ["N", 0.8333, 0.5, 0.3864], ["N", 0.0, 0.8333, 0.3864], ["N", 1.0, 0.3333, 0.3864], ["H", 0.3333, 1.0, 0.3633], ["H", 0.1667, 0.1667, 0.3633], ["H", 0.3333, 0.5, 0.3633], ["H", 0.5, 0.8333, 0.3633], ["H", 0.6667, 0.6667, 0.3633], ["H", 0.6667, 0.1667, 0.3633], ["H", 0.8333, 0.5, 0.3633], ["H", 0.0, 0.8333, 0.3633], ["H", 1.0, 0.3333, 0.3633], ["Ga", 0.0027, 0.5097, 0.9973], ["Ga", 0.1684, 0.8372, 0.0005], ["Ga", 0.001, 0.0054, 0.0005], ["Ga", 0.1693, 0.3374, 0.0014], ["Ga", 0.3343, 0.6711, 0.9995], ["Ga", 0.3316, 0.169, 0.0013], ["Ga", 0.4982, 0.4997, 0.0002], ["Ga", 0.6643, 0.8365, 0.9997], ["Ga", 0.501, 0.0045, 0.0004], ["Ga", 0.669, 0.3377, 0.998], ["Ga", 0.8331, 0.6707, 0.0008], ["Ga", 0.8348, 0.1713, 0.0012], ["N", 0.1678, 0.6703, 0.0146], ["N", 0.3343, 0.0034, 0.015], ["N", 0.1662, 0.1699, 0.0159], ["N", 0.3359, 0.5064, 0.0147], ["N", 0.4984, 0.8371, 0.0146], ["N", 0.5012, 0.3346, 0.0147], ["N", 0.6635, 0.6699, 0.0144], ["N", 0.8324, 0.0023, 0.0147], ["N", 0.6673, 0.1718, 0.0144], ["N", 0.8359, 0.5037, 0.0141], ["N", 0.0011, 0.8376, 0.014], ["N", 0.0021, 0.341, 0.013], ["Ga", 0.1666, 0.6667, 0.0586], ["Ga", 0.3338, 0.0003, 0.059], ["Ga", 0.1668, 0.1669, 0.0595], ["Ga", 0.3343, 0.5015, 0.0589], ["Ga", 0.4996, 0.8334, 0.0588], ["Ga", 0.5008, 0.3335, 0.0587], ["Ga", 0.666, 0.6669, 0.0587], ["Ga", 0.8331, 0.9998, 0.0589], ["Ga", 0.6664, 0.1676, 0.0587], ["Ga", 0.8339, 0.4998, 0.0583], ["Ga", 0.0003, 0.8339, 0.0587], ["Ga", 0.0005, 0.3352, 0.0583], ["N", 0.0, 0.5, 0.0735], ["N", 0.1667, 0.8333, 0.0735], ["N", 0.0, 0.0, 0.0735], ["N", 0.1667, 0.3333, 0.0735], ["N", 0.3333, 0.6667, 0.0735], ["N", 0.3333, 0.1667, 0.0735], ["N", 0.5, 0.5, 0.0735], ["N", 0.6667, 0.8333, 0.0735], ["N", 0.5, 0.0, 0.0735], ["N", 0.6667, 0.3333, 0.0735], ["N", 0.8333, 0.6667, 0.0735], ["N", 0.8333, 0.1667, 0.0735], ["Ga", 0.0, 0.5, 0.1179], ["Ga", 0.1667, 0.8333, 0.1179], ["Ga", 0.0, 0.0, 0.1179], ["Ga", 0.1667, 0.3333, 0.1179], ["Ga", 0.3333, 0.6667, 0.1179], ["Ga", 0.3333, 0.1667, 0.1179], ["Ga", 0.5, 0.5, 0.1179], ["Ga", 0.6667, 0.8333, 0.1179], ["Ga", 0.5, 0.0, 0.1179], ["Ga", 0.6667, 0.3333, 0.1179], ["Ga", 0.8333, 0.6667, 0.1179], ["Ga", 0.8333, 0.1667, 0.1179], ["N", 0.1667, 0.6667, 0.1324], ["N", 0.3333, 1.0, 0.1324], ["N", 0.1667, 0.1667, 0.1324], ["N", 0.3333, 0.5, 0.1324], ["N", 0.5, 0.8333, 0.1324], ["N", 0.5, 0.3333, 0.1324], ["N", 0.6667, 0.6667, 0.1324], ["N", 0.8333, 1.0, 0.1324], ["N", 0.6667, 0.1667, 0.1324], ["N", 0.8333, 0.5, 0.1324], ["N", 0.0, 0.8333, 0.1324], ["N", 1.0, 0.3333, 0.1324], ["Ga", 0.1667, 0.6667, 0.1768], ["Ga", 0.3333, 1.0, 0.1768], ["Ga", 0.1667, 0.1667, 0.1768], ["Ga", 0.3333, 0.5, 0.1768], ["Ga", 0.5, 0.8333, 0.1768], ["Ga", 0.5, 0.3333, 0.1768], ["Ga", 0.6667, 0.6667, 0.1768], ["Ga", 0.8333, 1.0, 0.1768], ["Ga", 0.6667, 0.1667, 0.1768], ["Ga", 0.8333, 0.5, 0.1768], ["Ga", 0.0, 0.8333, 0.1768], ["Ga", 1.0, 0.3333, 0.1768], ["N", 0.0, 0.5, 0.1913], ["N", 0.1667, 0.8333, 0.1913], ["N", 0.0, 0.0, 0.1913], ["N", 0.1667, 0.3333, 0.1913], ["N", 0.3333, 0.6667, 0.1913], ["N", 0.3333, 0.1667, 0.1913], ["N", 0.5, 0.5, 0.1913], ["N", 0.6667, 0.8333, 0.1913], ["N", 0.5, 0.0, 0.1913], ["N", 0.6667, 0.3333, 0.1913], ["N", 0.8333, 0.6667, 0.1913], ["N", 0.8333, 0.1667, 0.1913], ["Ga", 0.0, 0.5, 0.2358], ["Ga", 0.1667, 0.8333, 0.2358], ["Ga", 0.0, 0.0, 0.2358], ["Ga", 0.1667, 0.3333, 0.2358], ["Ga", 0.3333, 0.6667, 0.2358], ["Ga", 0.3333, 0.1667, 0.2358], ["Ga", 0.5, 0.5, 0.2358], ["Ga", 0.6667, 0.8333, 0.2358], ["Ga", 0.5, 0.0, 0.2358], ["Ga", 0.6667, 0.3333, 0.2358], ["Ga", 0.8333, 0.6667, 0.2358], ["Ga", 0.8333, 0.1667, 0.2358], ["N", 0.1667, 0.6667, 0.2503], ["N", 0.3333, 1.0, 0.2503], ["N", 0.1667, 0.1667, 0.2503], ["N", 0.3333, 0.5, 0.2503], ["N", 0.5, 0.8333, 0.2503], ["N", 0.5, 0.3333, 0.2503], ["N", 0.6667, 0.6667, 0.2503], ["N", 0.8333, 1.0, 0.2503], ["N", 0.6667, 0.1667, 0.2503], ["N", 0.8333, 0.5, 0.2503], ["N", 0.0, 0.8333, 0.2503], ["N", 1.0, 0.3333, 0.2503], ["H", 0.3333, 1.0, 0.2734], ["H", 0.1667, 0.1667, 0.2734], ["H", 0.3333, 0.5, 0.2734], ["H", 0.5, 0.8333, 0.2734], ["H", 0.6667, 0.6667, 0.2734], ["H", 0.6667, 0.1667, 0.2734], ["H", 0.8333, 0.5, 0.2734], ["H", 0.0, 0.8333, 0.2734], ["H", 1.0, 0.3333, 0.2734], ["O", 0.8088, 0.6946, 0.6777], ["Ti", 0.481, 0.7527, 0.8373], ["Ti", 0.1867, 0.9439, 0.806], ["O", 0.8181, 0.1697, 0.9593], ["O", 0.1683, 0.5311, 0.9018], ["O", 0.2958, 0.818, 0.7233], ["Ti", 0.3478, 0.989, 0.6991], ["O", 0.625, 0.2243, 0.7877], ["O", 0.7753, 0.4102, 0.8825], ["Ti", 0.2265, 0.4126, 0.8833], ["O", 0.3749, 0.4453, 0.9047], ["O", 0.8616, 0.2151, 0.6773], ["O", 0.1568, 0.2891, 0.6769], ["O", 0.2547, 0.4565, 0.7524], ["Ti", 0.0094, 0.0553, 0.9205], ["O", 0.212, 0.3483, 0.9609], ["O", 0.8296, 0.0056, 0.9105], ["O", 0.6272, 0.0809, 0.9027], ["Ti", 0.5903, 0.2503, 0.7492], ["O", 0.9764, 0.2191, 0.7883], ["Ti", 0.3459, 0.8792, 0.764], ["O", 0.0831, 0.7624, 0.8223], ["Ti", 0.7324, 0.2287, 0.8773], ["O", 0.2635, 0.7166, 0.7832], ["O", 0.8023, 0.6654, 0.9601], ["O", 0.4959, 0.4673, 0.9579], ["O", 0.6234, 0.5396, 0.8387], ["O", 0.0873, 0.0394, 0.7986], ["Ta", 0.977, 0.0606, 0.7699], ["Ti", 0.4408, 0.4466, 0.8292], ["O", 0.3842, 0.0043, 0.8027], ["O", 0.5383, 0.161, 0.8539], ["O", 0.0637, 0.4666, 0.7947], ["O", 0.3843, 0.1541, 0.9073], ["O", 0.0289, 0.2054, 0.7347], ["O", 0.3239, 0.6801, 0.9572], ["O", 0.5229, 0.6835, 0.8017], ["O", 0.6425, 0.8616, 0.9589], ["O", 0.037, 0.472, 0.7248], ["O", 0.8909, 0.7807, 0.8601], ["Ti", 0.6049, 0.7816, 0.7672], ["Ti", 0.0593, 0.8294, 0.8746], ["O", 0.5064, 0.0222, 0.9573], ["Ti", 0.7026, 0.6711, 0.8685], ["O", 0.4859, 0.0163, 0.6759], ["Ti", 0.5744, 0.0972, 0.8183], ["Ti", 0.9448, 0.8163, 0.71], ["O", 0.2159, 0.984, 0.8532], ["O", 0.6024, 0.7627, 0.8661], ["O", 0.5713, 0.9334, 0.8234], ["Ti", 0.3528, 0.0095, 0.9373], ["O", 0.3116, 0.8682, 0.9104], ["Ti", 0.0792, 0.3875, 0.7572], ["Ta", 0.8587, 0.3588, 0.6976], ["O", 0.0413, 0.9895, 0.7354], ["Ti", 0.3172, 0.3155, 0.9373], ["O", 0.7569, 0.2826, 0.7336], ["Ti", 0.9657, 0.4829, 0.8859], ["Ta", 0.1927, 0.6858, 0.9325], ["O", 0.9113, 0.2951, 0.8909], ["Ti", 0.4124, 0.421, 0.7508], ["O", 0.7805, 0.763, 0.7304], ["Ta", 0.634, 0.6655, 0.6996], ["O", 0.1514, 0.2297, 0.9072], ["O", 0.6839, 0.3692, 0.9566], ["O", 0.3034, 0.7286, 0.8432], ["O", 0.5166, 0.5028, 0.678], ["O", 0.7088, 0.3554, 0.6772], ["O", 0.794, 0.9253, 0.7754], ["O", 0.183, 0.834, 0.6766], ["Ti", 0.1559, 0.6467, 0.8183], ["O", 0.0355, 0.5613, 0.9561], ["O", 0.4043, 0.3843, 0.7899], ["O", 0.0426, 0.6763, 0.8971], ["O", 0.569, 0.3992, 0.7416], ["O", 0.6792, 0.5801, 0.9027], ["O", 0.2909, 0.1186, 0.6812], ["O", 0.9884, 0.5298, 0.6739], ["O", 0.2677, 0.6379, 0.6774], ["Ti", 0.6731, 0.5156, 0.9414], ["O", 0.4398, 0.082, 0.7357], ["O", 0.1993, 0.8508, 0.9586], ["O", 0.7804, 0.207, 0.8362], ["O", 0.0662, 0.9388, 0.9048], ["O", 0.3511, 0.5251, 0.8486], ["O", 0.5196, 0.6249, 0.737], ["O", 0.3203, 0.1577, 0.9591], ["O", 0.0135, 0.4979, 0.8461], ["O", 0.1836, 0.8952, 0.768], ["Ta", 0.1421, 0.1595, 0.7051], ["O", 0.0078, 0.9873, 0.6799], ["O", 0.5274, 0.88, 0.7591], ["Ti", 0.1503, 0.6632, 0.7012], ["Ti", 0.9768, 0.3188, 0.8259], ["O", 0.3608, 0.2832, 0.8501], ["O", 0.0065, 0.0324, 0.9596], ["O", 0.6257, 0.8022, 0.6778], ["Ta", 0.6991, 0.0223, 0.9357], ["Ti", 0.3704, 0.1422, 0.8674], ["O", 0.0052, 0.7054, 0.7193], ["O", 0.0967, 0.3043, 0.8484], ["O", 0.2951, 0.2563, 0.731]]}, "structure_after_r2scan": {"lattice_angstrom": [[9.567, 5.524, 0.0], [-9.567, 5.524, 0.0], [0.0, 0.0, 44.066]], "sites_fractional": [["Ga", 0.0002, 0.5033, 0.6332], ["Ga", 0.1663, 0.8309, 0.6362], ["Ga", 0.9995, 0.9951, 0.6375], ["Ga", 0.1658, 0.3293, 0.6365], ["Ga", 0.3264, 0.6615, 0.6376], ["Ga", 0.3278, 0.1578, 0.6384], ["Ga", 0.4987, 0.4951, 0.6369], ["Ga", 0.6614, 0.8292, 0.6364], ["Ga", 0.499, 0.9982, 0.6348], ["Ga", 0.6679, 0.3322, 0.6372], ["Ga", 0.8309, 0.665, 0.6356], ["Ga", 0.8357, 0.1677, 0.6363], ["N", 0.1667, 0.6676, 0.6204], ["N", 0.3318, 0.9978, 0.6214], ["N", 0.1652, 0.1617, 0.622], ["N", 0.3328, 0.4972, 0.6231], ["N", 0.4953, 0.8285, 0.6225], ["N", 0.4966, 0.3258, 0.6239], ["N", 0.6635, 0.664, 0.6215], ["N", 0.8319, 0.9974, 0.6237], ["N", 0.6679, 0.1653, 0.6221], ["N", 0.8294, 0.4992, 0.621], ["N", 0.9991, 0.8304, 0.622], ["N", 0.0024, 0.3344, 0.6216], ["Ga", 0.1674, 0.6676, 0.5771], ["Ga", 0.3327, 0.0001, 0.5777], ["Ga", 0.1669, 0.1658, 0.5781], ["Ga", 0.3333, 0.4999, 0.5784], ["Ga", 0.4989, 0.8322, 0.578], ["Ga", 0.4992, 0.3317, 0.5787], ["Ga", 0.6662, 0.6662, 0.5776], ["Ga", 0.8335, 0.9996, 0.5784], ["Ga", 0.6671, 0.167, 0.5778], ["Ga", 0.8323, 0.5001, 0.5772], ["Ga", 0.0002, 0.8331, 0.5779], ["Ga", 0.0009, 0.3335, 0.5775], ["N", 0.0, 0.5, 0.5633], ["N", 0.1667, 0.8333, 0.5633], ["N", 0.0, 0.0, 0.5633], ["N", 0.1667, 0.3333, 0.5633], ["N", 0.3333, 0.6667, 0.5633], ["N", 0.3333, 0.1667, 0.5633], ["N", 0.5, 0.5, 0.5633], ["N", 0.6667, 0.8333, 0.5633], ["N", 0.5, 0.0, 0.5633], ["N", 0.6667, 0.3333, 0.5633], ["N", 0.8333, 0.6667, 0.5633], ["N", 0.8333, 0.1667, 0.5633], ["Ga", 0.0, 0.5, 0.5188], ["Ga", 0.1667, 0.8333, 0.5188], ["Ga", 0.0, 0.0, 0.5188], ["Ga", 0.1667, 0.3333, 0.5188], ["Ga", 0.3333, 0.6667, 0.5188], ["Ga", 0.3333, 0.1667, 0.5188], ["Ga", 0.5, 0.5, 0.5188], ["Ga", 0.6667, 0.8333, 0.5188], ["Ga", 0.5, 0.0, 0.5188], ["Ga", 0.6667, 0.3333, 0.5188], ["Ga", 0.8333, 0.6667, 0.5188], ["Ga", 0.8333, 0.1667, 0.5188], ["N", 0.1667, 0.6667, 0.5043], ["N", 0.3333, 1.0, 0.5043], ["N", 0.1667, 0.1667, 0.5043], ["N", 0.3333, 0.5, 0.5043], ["N", 0.5, 0.8333, 0.5043], ["N", 0.5, 0.3333, 0.5043], ["N", 0.6667, 0.6667, 0.5043], ["N", 0.8333, 1.0, 0.5043], ["N", 0.6667, 0.1667, 0.5043], ["N", 0.8333, 0.5, 0.5043], ["N", 0.0, 0.8333, 0.5043], ["N", 1.0, 0.3333, 0.5043], ["Ga", 0.1667, 0.6667, 0.4599], ["Ga", 0.3333, 1.0, 0.4599], ["Ga", 0.1667, 0.1667, 0.4599], ["Ga", 0.3333, 0.5, 0.4599], ["Ga", 0.5, 0.8333, 0.4599], ["Ga", 0.5, 0.3333, 0.4599], ["Ga", 0.6667, 0.6667, 0.4599], ["Ga", 0.8333, 1.0, 0.4599], ["Ga", 0.6667, 0.1667, 0.4599], ["Ga", 0.8333, 0.5, 0.4599], ["Ga", 0.0, 0.8333, 0.4599], ["Ga", 1.0, 0.3333, 0.4599], ["N", 0.0, 0.5, 0.4454], ["N", 0.1667, 0.8333, 0.4454], ["N", 0.0, 0.0, 0.4454], ["N", 0.1667, 0.3333, 0.4454], ["N", 0.3333, 0.6667, 0.4454], ["N", 0.3333, 0.1667, 0.4454], ["N", 0.5, 0.5, 0.4454], ["N", 0.6667, 0.8333, 0.4454], ["N", 0.5, 0.0, 0.4454], ["N", 0.6667, 0.3333, 0.4454], ["N", 0.8333, 0.6667, 0.4454], ["N", 0.8333, 0.1667, 0.4454], ["Ga", 0.0, 0.5, 0.401], ["Ga", 0.1667, 0.8333, 0.401], ["Ga", 0.0, 0.0, 0.401], ["Ga", 0.1667, 0.3333, 0.401], ["Ga", 0.3333, 0.6667, 0.401], ["Ga", 0.3333, 0.1667, 0.401], ["Ga", 0.5, 0.5, 0.401], ["Ga", 0.6667, 0.8333, 0.401], ["Ga", 0.5, 0.0, 0.401], ["Ga", 0.6667, 0.3333, 0.401], ["Ga", 0.8333, 0.6667, 0.401], ["Ga", 0.8333, 0.1667, 0.401], ["N", 0.1667, 0.6667, 0.3864], ["N", 0.3333, 1.0, 0.3864], ["N", 0.1667, 0.1667, 0.3864], ["N", 0.3333, 0.5, 0.3864], ["N", 0.5, 0.8333, 0.3864], ["N", 0.5, 0.3333, 0.3864], ["N", 0.6667, 0.6667, 0.3864], ["N", 0.8333, 1.0, 0.3864], ["N", 0.6667, 0.1667, 0.3864], ["N", 0.8333, 0.5, 0.3864], ["N", 0.0, 0.8333, 0.3864], ["N", 1.0, 0.3333, 0.3864], ["H", 0.3333, 1.0, 0.3633], ["H", 0.1667, 0.1667, 0.3633], ["H", 0.3333, 0.5, 0.3633], ["H", 0.5, 0.8333, 0.3633], ["H", 0.6667, 0.6667, 0.3633], ["H", 0.6667, 0.1667, 0.3633], ["H", 0.8333, 0.5, 0.3633], ["H", 0.0, 0.8333, 0.3633], ["H", 1.0, 0.3333, 0.3633], ["Ga", 0.0041, 0.508, 0.9979], ["Ga", 0.1698, 0.8351, 0.0002], ["Ga", 0.0021, 0.0038, 0.0006], ["Ga", 0.1703, 0.3357, 0.0017], ["Ga", 0.3356, 0.6691, 0.0002], ["Ga", 0.3331, 0.1672, 0.001], ["Ga", 0.4991, 0.4983, 0.0005], ["Ga", 0.6652, 0.8349, 0.0], ["Ga", 0.5023, 0.003, 0.0006], ["Ga", 0.6697, 0.3365, 0.9987], ["Ga", 0.8336, 0.669, 0.0009], ["Ga", 0.8355, 0.1695, 0.0013], ["N", 0.1693, 0.6692, 0.0149], ["N", 0.3354, 0.0019, 0.0149], ["N", 0.1677, 0.1682, 0.0158], ["N", 0.3368, 0.5043, 0.015], ["N", 0.4997, 0.8359, 0.0149], ["N", 0.5018, 0.3331, 0.0149], ["N", 0.6645, 0.6683, 0.0146], ["N", 0.8338, 0.0011, 0.0148], ["N", 0.6685, 0.1705, 0.0145], ["N", 0.8372, 0.5027, 0.0142], ["N", 0.0025, 0.8359, 0.0139], ["N", 0.0029, 0.3391, 0.0132], ["Ga", 0.1668, 0.6667, 0.0587], ["Ga", 0.3337, 0.0002, 0.0589], ["Ga", 0.167, 0.1667, 0.0594], ["Ga", 0.3344, 0.5012, 0.0591], ["Ga", 0.4997, 0.8336, 0.0589], ["Ga", 0.5006, 0.3332, 0.0588], ["Ga", 0.666, 0.6669, 0.0588], ["Ga", 0.8332, 0.9998, 0.0589], ["Ga", 0.6665, 0.1676, 0.0587], ["Ga", 0.834, 0.4999, 0.0584], ["Ga", 0.0005, 0.8336, 0.0586], ["Ga", 0.0005, 0.335, 0.0584], ["N", 0.0, 0.5, 0.0735], ["N", 0.1667, 0.8333, 0.0735], ["N", 0.0, 0.0, 0.0735], ["N", 0.1667, 0.3333, 0.0735], ["N", 0.3333, 0.6667, 0.0735], ["N", 0.3333, 0.1667, 0.0735], ["N", 0.5, 0.5, 0.0735], ["N", 0.6667, 0.8333, 0.0735], ["N", 0.5, 0.0, 0.0735], ["N", 0.6667, 0.3333, 0.0735], ["N", 0.8333, 0.6667, 0.0735], ["N", 0.8333, 0.1667, 0.0735], ["Ga", 0.0, 0.5, 0.1179], ["Ga", 0.1667, 0.8333, 0.1179], ["Ga", 0.0, 0.0, 0.1179], ["Ga", 0.1667, 0.3333, 0.1179], ["Ga", 0.3333, 0.6667, 0.1179], ["Ga", 0.3333, 0.1667, 0.1179], ["Ga", 0.5, 0.5, 0.1179], ["Ga", 0.6667, 0.8333, 0.1179], ["Ga", 0.5, 0.0, 0.1179], ["Ga", 0.6667, 0.3333, 0.1179], ["Ga", 0.8333, 0.6667, 0.1179], ["Ga", 0.8333, 0.1667, 0.1179], ["N", 0.1667, 0.6667, 0.1324], ["N", 0.3333, 1.0, 0.1324], ["N", 0.1667, 0.1667, 0.1324], ["N", 0.3333, 0.5, 0.1324], ["N", 0.5, 0.8333, 0.1324], ["N", 0.5, 0.3333, 0.1324], ["N", 0.6667, 0.6667, 0.1324], ["N", 0.8333, 1.0, 0.1324], ["N", 0.6667, 0.1667, 0.1324], ["N", 0.8333, 0.5, 0.1324], ["N", 0.0, 0.8333, 0.1324], ["N", 1.0, 0.3333, 0.1324], ["Ga", 0.1667, 0.6667, 0.1768], ["Ga", 0.3333, 1.0, 0.1768], ["Ga", 0.1667, 0.1667, 0.1768], ["Ga", 0.3333, 0.5, 0.1768], ["Ga", 0.5, 0.8333, 0.1768], ["Ga", 0.5, 0.3333, 0.1768], ["Ga", 0.6667, 0.6667, 0.1768], ["Ga", 0.8333, 1.0, 0.1768], ["Ga", 0.6667, 0.1667, 0.1768], ["Ga", 0.8333, 0.5, 0.1768], ["Ga", 0.0, 0.8333, 0.1768], ["Ga", 1.0, 0.3333, 0.1768], ["N", 0.0, 0.5, 0.1913], ["N", 0.1667, 0.8333, 0.1913], ["N", 0.0, 0.0, 0.1913], ["N", 0.1667, 0.3333, 0.1913], ["N", 0.3333, 0.6667, 0.1913], ["N", 0.3333, 0.1667, 0.1913], ["N", 0.5, 0.5, 0.1913], ["N", 0.6667, 0.8333, 0.1913], ["N", 0.5, 0.0, 0.1913], ["N", 0.6667, 0.3333, 0.1913], ["N", 0.8333, 0.6667, 0.1913], ["N", 0.8333, 0.1667, 0.1913], ["Ga", 0.0, 0.5, 0.2358], ["Ga", 0.1667, 0.8333, 0.2358], ["Ga", 0.0, 0.0, 0.2358], ["Ga", 0.1667, 0.3333, 0.2358], ["Ga", 0.3333, 0.6667, 0.2358], ["Ga", 0.3333, 0.1667, 0.2358], ["Ga", 0.5, 0.5, 0.2358], ["Ga", 0.6667, 0.8333, 0.2358], ["Ga", 0.5, 0.0, 0.2358], ["Ga", 0.6667, 0.3333, 0.2358], ["Ga", 0.8333, 0.6667, 0.2358], ["Ga", 0.8333, 0.1667, 0.2358], ["N", 0.1667, 0.6667, 0.2503], ["N", 0.3333, 1.0, 0.2503], ["N", 0.1667, 0.1667, 0.2503], ["N", 0.3333, 0.5, 0.2503], ["N", 0.5, 0.8333, 0.2503], ["N", 0.5, 0.3333, 0.2503], ["N", 0.6667, 0.6667, 0.2503], ["N", 0.8333, 1.0, 0.2503], ["N", 0.6667, 0.1667, 0.2503], ["N", 0.8333, 0.5, 0.2503], ["N", 0.0, 0.8333, 0.2503], ["N", 1.0, 0.3333, 0.2503], ["H", 0.3333, 1.0, 0.2734], ["H", 0.1667, 0.1667, 0.2734], ["H", 0.3333, 0.5, 0.2734], ["H", 0.5, 0.8333, 0.2734], ["H", 0.6667, 0.6667, 0.2734], ["H", 0.6667, 0.1667, 0.2734], ["H", 0.8333, 0.5, 0.2734], ["H", 0.0, 0.8333, 0.2734], ["H", 1.0, 0.3333, 0.2734], ["O", 0.8191, 0.6879, 0.6773], ["Ti", 0.4875, 0.7353, 0.8372], ["Ti", 0.1918, 0.9245, 0.8055], ["O", 0.819, 0.1627, 0.9595], ["O", 0.1733, 0.5179, 0.9028], ["O", 0.3019, 0.8077, 0.7227], ["Ti", 0.3501, 0.9803, 0.6994], ["O", 0.6298, 0.2096, 0.7873], ["O", 0.7816, 0.3978, 0.8794], ["Ti", 0.2298, 0.3987, 0.8831], ["O", 0.3785, 0.4319, 0.9045], ["O", 0.8648, 0.2069, 0.6776], ["O", 0.1674, 0.2891, 0.6772], ["O", 0.2646, 0.4485, 0.7531], ["Ti", 0.0113, 0.0436, 0.9203], ["O", 0.2113, 0.3436, 0.9613], ["O", 0.8323, 0.9959, 0.9107], ["O", 0.6305, 0.0742, 0.9028], ["Ti", 0.5993, 0.2386, 0.7489], ["O", 0.993, 0.2062, 0.7881], ["Ti", 0.3535, 0.8633, 0.7634], ["O", 0.088, 0.7425, 0.8206], ["Ti", 0.7395, 0.2159, 0.8761], ["O", 0.2748, 0.7012, 0.7825], ["O", 0.8014, 0.661, 0.9602], ["O", 0.4954, 0.4644, 0.9585], ["O", 0.6234, 0.5145, 0.8384], ["O", 0.0951, 0.0221, 0.7983], ["Ta", 0.9894, 0.047, 0.7689], ["Ti", 0.4405, 0.4225, 0.8292], ["O", 0.3899, 0.9848, 0.803], ["O", 0.5438, 0.1445, 0.8527], ["O", 0.0696, 0.4511, 0.794], ["O", 0.3859, 0.1338, 0.9063], ["O", 0.0386, 0.194, 0.7345], ["O", 0.3259, 0.6697, 0.9581], ["O", 0.5336, 0.6728, 0.8014], ["O", 0.6452, 0.8563, 0.9591], ["O", 0.0469, 0.4628, 0.7243], ["O", 0.8939, 0.7619, 0.8594], ["Ti", 0.6157, 0.774, 0.7677], ["Ti", 0.0608, 0.8145, 0.8752], ["O", 0.5088, 0.0154, 0.9577], ["Ti", 0.7049, 0.6488, 0.8673], ["O", 0.4856, 0.0031, 0.6763], ["Ti", 0.5792, 0.0789, 0.8175], ["Ti", 0.9619, 0.8096, 0.7088], ["O", 0.218, 0.9615, 0.8532], ["O", 0.6057, 0.7406, 0.8665], ["O", 0.5804, 0.9183, 0.825], ["Ti", 0.3549, 0.9957, 0.9367], ["O", 0.3168, 0.8525, 0.9109], ["Ti", 0.0883, 0.375, 0.7566], ["Ta", 0.8628, 0.3511, 0.6976], ["O", 0.0604, 0.9819, 0.7343], ["Ti", 0.3163, 0.3084, 0.9383], ["O", 0.7704, 0.276, 0.7345], ["Ti", 0.9695, 0.4695, 0.885], ["Ta", 0.1955, 0.6708, 0.9326], ["O", 0.9149, 0.2839, 0.8925], ["Ti", 0.4234, 0.4123, 0.7507], ["O", 0.7995, 0.7623, 0.7289], ["Ta", 0.6484, 0.6654, 0.6993], ["O", 0.1536, 0.2194, 0.9082], ["O", 0.6821, 0.3649, 0.9573], ["O", 0.3096, 0.711, 0.8429], ["O", 0.5253, 0.5021, 0.6784], ["O", 0.71, 0.3452, 0.6781], ["O", 0.8064, 0.9138, 0.7753], ["O", 0.1744, 0.8293, 0.6783], ["Ti", 0.1632, 0.6296, 0.8174], ["O", 0.0381, 0.5545, 0.9567], ["O", 0.4055, 0.3657, 0.7896], ["O", 0.0466, 0.6621, 0.8972], ["O", 0.5798, 0.3894, 0.7432], ["O", 0.6831, 0.561, 0.902], ["O", 0.2983, 0.1144, 0.681], ["O", 0.9901, 0.5235, 0.6745], ["O", 0.2705, 0.6343, 0.6773], ["Ti", 0.6715, 0.5103, 0.9419], ["O", 0.4453, 0.0714, 0.7356], ["O", 0.2027, 0.8434, 0.9586], ["O", 0.7909, 0.1929, 0.8358], ["O", 0.0673, 0.9241, 0.9053], ["O", 0.3548, 0.5061, 0.848], ["O", 0.5378, 0.6199, 0.7377], ["O", 0.3251, 0.1557, 0.9588], ["O", 0.025, 0.4816, 0.8459], ["O", 0.1922, 0.8803, 0.7673], ["Ta", 0.1527, 0.1549, 0.7041], ["O", 0.0137, 0.9864, 0.6794], ["O", 0.5383, 0.8743, 0.7605], ["Ti", 0.151, 0.6507, 0.7023], ["Ti", 0.985, 0.3013, 0.825], ["O", 0.359, 0.2615, 0.8509], ["O", 0.0099, 0.0257, 0.9595], ["O", 0.6379, 0.8029, 0.6784], ["Ta", 0.7026, 0.0157, 0.9356], ["Ti", 0.3741, 0.1206, 0.8666], ["O", 0.0104, 0.6915, 0.7214], ["O", 0.0987, 0.2842, 0.8492], ["O", 0.3058, 0.251, 0.7307]]}, "definitions": "The barrier for holes is the channel's valence edge less the insulator's, and that for electrons is the insulator's conduction edge less the channel's. By our own rule, the glass's valence edge passes over one filled level for every 20 anions, which in oxides usually puts it 0.2 to 0.7 eV under the highest, and with nitrogen can put it further. Its conduction edge passes over up to as many empty levels that are spread over fewer than ten atoms.", "run_times": ["r²SCAN and HSE06 on the channel's crystal (4 atoms): 11 s on 16 vCPUs (Intel Xeon).", "melt, quench and vibrations of the glass with PET-MAD, 6 runs (93 atoms): 1,829 to 2,070 s each on 4 vCPUs (AMD EPYC).", "r²SCAN relaxation of the glass in the DFT code, 6 runs (93 atoms): 192 to 493 s each on 16 vCPUs (AMD EPYC, Intel Xeon).", "levels of the glass in the DFT code, once with HSE06 and twice with dielectric-dependent PBE0, 6 runs (93 atoms): 245 to 669 s each on 16 vCPUs (AMD EPYC, Intel Xeon).", "melt and quench of the insulator on the channel with PET-MAD, 10 runs (270 atoms): 839 to 1,873 s each on 16 vCPUs (AMD EPYC, Intel Xeon).", "r²SCAN relaxation of the stack in the DFT code, 10 runs (360 atoms): 321 to 959 s each on 16 vCPUs (AMD EPYC, Intel Xeon)."]}